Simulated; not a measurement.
{"step": "CpH* → (Cp)* + H*", "abbreviations": {"CpH": "cyclopentadiene, C5H6", "Cp": "cyclopentadienyl, C5H5"}, "face": "Ni(111)", "about": "Part of a network of reactions for the thermal atomic layer deposition of Ni on itself. The slab was cut from the crystal at rev-vdW-DF2's lattice (a = 3.497 Å), and is 6.1 Å thick, with its lowest 50% of atoms held. It's a magnet in rev-vdW-DF2, with up to 0.7 μB on an atom, and the learned potentials that proposed its structures take no spin. In rev-vdW-DF2's tests of this slab with Cl, CO and an adatom, a finer k-mesh than the energies' moved an energy of adsorption by up to 0.01 eV (0.8%), a wider cell (where the site was the same) by 0.007 eV (0.4%), and more held layers by 0.01 eV (0.6%), where the percentages are of those energies' mean size. r²SCAN+rVV10 makes the clean slab a stronger magnet than rev-vdW-DF2 does (0.81 μB an atom against 0.65), and can stand apart on it: counted from CH₄ and H₂, it puts a C atom 0.48 eV higher, against at most 0.13 on the pure metals without spin.", "method": "Plane-wave PAW DFT in our DFT code. rev-vdW-DF2 made the structures and vibrations, from starts that learned potentials proposed, and r²SCAN+rVV10, optB88-vdW and RPBE are single points on those structures. optB88-vdW is close kin to rev-vdW-DF2, so their agreement shows little, and RPBE has no dispersion, so it binds large fragments too weakly. A star marks what is adsorbed. Each fragment is alone in its cell on a clean face, where a film that grows is crowded and rough. Energies are electronic, with no zero-point energy unless they say so. The slab is Ni64, with its lowest 32 atoms held, in a cell of 0.85 nm² by 22.5 Å, with a dipole correction. Its k-mesh is 2×2 shifted for structures and 3×3 shifted for energies, which are extrapolated from a Gaussian smearing of 0.2 eV. Each energy had a search for lower electronic states. rev-vdW-DF2's also tested for a magnet, and the other methods have spin only where it found one. Wavenumbers are with the slab held still, so by the reduced mass the stretch of a bond to one of its atoms is too low, by up to about half where that atom is much the lighter. Reactants and products are each at their lowest found, and apart, from runs that aren't among those timed here. Free molecules and solids were relaxed in rev-vdW-DF2 too, in cells and meshes of their own, and each method has one cutoff for them and the slab. Atoms count as bonded within 1.22 times the sum of their covalent radii plus 0.1 Å, and hollows of different stacking aren't told apart.", "search": "The learned potential PET-MAD began 18 scans and 40 guesses with the bonds half made, and refined the lowest, which it also tried at 24 other places. Another learned potential climbed from 32 copies of the lowest tops. DFT tried 2 of the lowest paths, and a lower one may exist. Moves between sites and conformers are taken to be faster than the step. One calculator jumped between all these structures, which is the likely cause of any warning on its trajectory's energy.", "known_errors": ["Against 15 barriers of small molecules on Ru, Rh, Ir and NiAl, derived from measurements (three are those of functionals that match molecular beams, one of them RPBE), the mean absolute error was 0.41 eV (46% of the mean size) in rev-vdW-DF2, 0.50 (55%) in r²SCAN+rVV10, 0.35 (39%) in optB88-vdW and 0.16 (18%) in RPBE. On average rev-vdW-DF2 put the 7 from the gas 0.56 eV (77%) too low, the 5 splittings on the surface 0.29 eV (31%) too low and the 3 recombinations 0.28 eV (22%) too high. In rev-vdW-DF2, 29 differences between them of over 0.2 eV (0.87 on average) were 58% off, and 86% had the right sign. So rev-vdW-DF2 missed our pass mark (0.2 eV and 25%, with differences under 50% off and 85% right in sign). RPBE met it. Trends between faces are barely tested. No measured case had a halogen, a precursor or a large ligand, or was on Mo or a silicide.", "A random 162 steps were searched again on PET-MAD alone, about three times as hard and from another seed. In rev-vdW-DF2 its top was over 0.1 eV lower (about 14% of a typical barrier) in 24, and that much higher in 11. Only 10 of the lower ones were converged saddles that lead to the products, and those were at most 0.5 eV lower.", "As a test of the program alone, VASP made r²SCAN+rVV10 single points on the same structures for 1099 steps of smaller fragments without spin. Its barriers differed from our DFT code's by a mean 0.004 eV (0.6% of their mean size), and by at most 0.03."], "outcome": "The top is a saddle that was converged on DFT's forces, with a negative curvature along its mode. DFT relaxations from its two sides gave the structures before and after it. Those could stop at 0.05 eV/Å, so either may be a shelf and no true minimum.", "top_above_the_reactants_eV": {"rev-vdW-DF2": 0.26, "r²SCAN+rVV10": 0.21, "optB88-vdW": 0.37, "RPBE": 0.38, "range": "0.17 eV, 56% of their mean size (0.16 eV without RPBE)"}, "top_above_the_free_molecule_eV": {"rev-vdW-DF2": -1.47, "r²SCAN+rVV10": -1.65, "optB88-vdW": -1.26, "RPBE": 0.13, "range": "1.78 eV, 158% of their mean size (0.39 eV without RPBE)", "signs": "differ, but only by RPBE's"}, "reaction_energy_eV": {"rev-vdW-DF2": -0.65, "r²SCAN+rVV10": -0.73, "optB88-vdW": -0.58, "RPBE": -0.52, "range": "0.21 eV, 34% of their mean size (0.15 eV without RPBE)", "signs": "agree"}, "rates": {"about": "By transition-state theory, at kT/h over the highest in free energy of the top and the two sides, with no tunnelling, diffusion or count of equivalent paths. Where two fragments meet, a constant is per site, and is to be multiplied by both coverages. The adsorbate's atoms vibrate harmonically on a rigid slab, with imaginary modes and those under 50 cm⁻¹ raised to that, which understates the entropy of what is loosely bound.", "°C": [200, 300, 400], "forward": {"rev-vdW-DF2_zero_point_change_to_the_top_eV": -0.14, "rev-vdW-DF2_prefactor_over_the_top_at_300_°C_per_s": "8.1e+12", "log10_rate_constant_per_s": {"rev-vdW-DF2": [11.5, 11.8, 12.1], "r²SCAN+rVV10": [12.1, 12.3, 12.4], "optB88-vdW": [10.3, 10.8, 11.2], "RPBE": [10.2, 10.8, 11.1], "range": [1.9, 1.5, 1.3], "range_without_RPBE": [1.8, 1.5, 1.2]}}, "backward": {"rev-vdW-DF2_zero_point_change_to_the_top_eV": -0.03, "rev-vdW-DF2_prefactor_over_the_top_at_300_°C_per_s": "8.0e+12", "log10_rate_constant_per_s": {"rev-vdW-DF2": [3.4, 5.1, 6.3], "r²SCAN+rVV10": [3.2, 4.9, 6.1], "optB88-vdW": [3.0, 4.7, 6.0], "RPBE": [3.5, 5.2, 6.4], "range": [0.5, 0.5, 0.4], "range_without_RPBE": [0.4, 0.4, 0.3]}}, "from_the_gas": {"about": "Of an ideal gas that is trapped at every collision, and then either leaves or takes this step, on 15 sites a nm².", "collisions_per_site_and_s_at_10_Pa": [9900.0, 9000.0, 8300.0], "log10_chance_per_collision": {"rev-vdW-DF2": [0.0, 0.0, 0.0], "r²SCAN+rVV10": [0.0, 0.0, 0.0], "optB88-vdW": [0.0, 0.0, 0.0], "RPBE": [-5.0, -4.8, -4.7], "range": [5.0, 4.8, 4.7], "range_without_RPBE": [0.0, 0.0, 0.0]}}}, "in_rev-vdW-DF2": {"apart": {"CpH*": "C to 1 Ni (×4)", "(Cp)*": "C to 1 Ni (×5)", "H*": "H to 3 Ni"}, "along_the_path": {"before": {"eV_against_the_top_on_the_structures_mesh": -0.23, "parting_C7–H8_Å": 1.12, "bonded": "C to 1 Ni (×4)"}, "top": {"eV_against_the_top_on_the_structures_mesh": 0.0, "parting_C7–H8_Å": 1.42, "bonded": "C to 1 Ni (×4); H to 1 Ni; C to 2 Ni"}, "after": {"eV_against_the_top_on_the_structures_mesh": -0.72, "parting_C7–H8_Å": 2.6, "bonded": "C to 1 Ni (×5); H to 3 Ni"}}, "at_the_top": {"bonds_to_the_slab_Å": {"C1–Ni(s)": [1.98], "C3–Ni(s)": [2.1], "C5–Ni(s)": [2.04], "C7–Ni(s)": [2.06], "H8–Ni(s)": [1.57], "C10–Ni(s)": [2.16, 2.34]}, "own_bonds_Å": {"C1–C3": 1.47, "C3–C5": 1.43, "C5–C7": 1.5, "C1–C10": 1.45, "C7–C10": 1.5}, "bader_charge_e": -0.32, "bader_charges_e": {"C1": -0.11, "C3": -0.12, "C5": -0.12, "C7": -0.1, "C10": -0.15}, "work_function_eV": {"clean": 5.33, "with_it": 4.12}, "d_band_centre_of_the_bonded_atoms_when_clean_eV": -1.46, "moment_of_the_cell_μB": {"clean": 41.45, "with_it": 40.04}, "largest_move_of_a_slab_atom_Å": 0.18, "wavenumbers_cm-1": "848i 69 97 107 282 287 381 555 590 646 724 741 752 759 847 876 903 931 966 1018 1031 1071 1196 1214 1270 1310 1338 1675 2961 3033 3070 3077 3087", "structure_Å": "C1 0.00 0.00 2.01; H2 0.21 0.97 2.46; C3 0.95 -1.11 2.06; H4 1.97 -1.00 2.43; C5 0.23 -2.35 2.07; H6 0.62 -3.28 2.49; C7 -1.23 -2.04 2.09; H8 -1.96 -2.96 1.29; H9 -1.81 -2.43 2.95; C10 -1.34 -0.56 1.90; H11 -2.21 -0.02 2.28; Ni(s) -0.44 0.21 0.09; Ni(s) 0.87 -2.01 0.16; Ni(s) -1.71 -1.99 0.09"}}, "notes": ["No barrier was sought between the gas and its adsorbed state."], "run_times": ["a search for a fragment's poses with the learned potential PET-MAD (75 atoms): 531 s on 16 vCPUs (Intel Xeon).", "a search for a step's saddles with the learned potential PET-MAD (75 atoms): 1,040 s on 16 vCPUs (Intel Xeon).", "rev-vdW-DF2 search for a saddle and its ends in our DFT code, with the learned potential PET-MAD choosing the steps (75 atoms): 1,699 s on 16 vCPUs (Intel Xeon).", "rev-vdW-DF2 relaxation of a slab in our DFT code (64 atoms): 78 s on 16 vCPUs (AMD EPYC).", "rev-vdW-DF2 single point on a slab in our DFT code, with a search for lower electronic states, 3 runs (64 to 75 atoms): 145 to 168 s each on 16 vCPUs (AMD EPYC, Intel Xeon).", "r²SCAN+rVV10 single point on a slab in our DFT code, with a search for lower electronic states, 2 runs (64 to 75 atoms): 422 to 550 s each on 16 vCPUs (AMD EPYC, Intel Xeon).", "optB88-vdW single point on a slab in our DFT code, with a search for lower electronic states, 2 runs (64 to 75 atoms): 158 to 332 s each on 16 vCPUs (AMD EPYC, Intel Xeon).", "RPBE single point on a slab in our DFT code, with a search for lower electronic states, 2 runs (64 to 75 atoms): 171 to 316 s each on 16 vCPUs (Intel Xeon).", "searches for saddles and their ends with a learned potential, and not DFT (75 atoms): 12 s on one shared H100.", "rev-vdW-DF2 force constants of an adsorbate by finite differences in our DFT code, 2 runs (75 atoms): 711 to 1,725 s each on 16 vCPUs (AMD EPYC, Intel Xeon)."]}